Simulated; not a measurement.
{"formula": "TaMnAl2", "space_group": "P4mm", "property": "electric field gradients and quadrupole couplings", "method": {"name": "r²SCAN", "program": "dft", "known_error": "In our tests on 74 crystals, 83 quadrupole couplings of various elements lay typically 10% from the measured ones, and within 25% four times in five, though small ones can be far off."}, "notes": ["The gradients are for atoms at rest. Vzz is the tensor's principal value of largest size. A coupling is the size of eQVzz/h, for the isotope's tabulated quadrupole moment Q (Stone, IAEA, INDC(NDS)-0833, 2021). A site's number counts its element's sites in the structure's order.", "Spin–orbit coupling is left out, which can move the gradients at and beside Ta. In our tests it moved some heavy elements' by next to nothing, and Bi's in Bi₂Se₃ by over half."], "caution": "Some of these results are doubtful; see the notes after them.", "structure": {"cell": {"a": 3.076, "c": 6.094}, "sites": [["Ta", "1a", 0, 0, 0], ["Mn", "1b", 0.5, 0.5, 0.2312], ["Al", "1a", 0, 0, 0.4503], ["Al", "1b", 0.5, 0.5, 0.7146]], "relaxed_in": "r²SCAN", "starting_structure": "a calculated one from the Alexandria database"}, "values": {"sites": {"Ta": {"Vzz_1e21_V_per_m2": 15.2, "asymmetry": 0.0, "isotope": "181Ta", "quadrupole_coupling_size_MHz": 1163, "highest_NQR_line_MHz": 249}, "Mn": {"Vzz_1e21_V_per_m2": -1.86, "asymmetry": 0.0, "isotope": "55Mn", "quadrupole_coupling_size_MHz": 14.9, "highest_NQR_line_MHz": 4.46}, "Al1": {"Vzz_1e21_V_per_m2": -0.48, "asymmetry": 0.0, "Vzz_axis": "along c (towards a neighbouring Ta)", "isotope": "27Al", "quadrupole_coupling_size_MHz": 1.72, "highest_NQR_line_MHz": 0.515}, "Al2": {"Vzz_1e21_V_per_m2": -0.97, "asymmetry": 0.0, "Vzz_axis": "along c (towards a neighbouring Mn)", "isotope": "27Al", "quadrupole_coupling_size_MHz": 3.43, "highest_NQR_line_MHz": 1.03}}}, "ground_state": {"method": "r²SCAN", "program": "dft", "energy_above_hull_meV_per_atom": 196, "magnetic_order": "none"}, "notes_on_the_results": {"notes": ["By Löwdin's projections, Al1's p orbital along the axis of Vzz holds 0.79 electrons, and the two across it 0.74 each on average; Al2's p orbital along the axis of Vzz holds 0.87 electrons, and the two across it 0.75 each on average. These counts move charge from anions to cations, so they compare only between sites with like neighbours, and to about 0.03 electron. In our tests an imbalance of under 0.2 electron followed the gradient poorly.", "At Ta and Mn, a coarser mesh of k-points may change the gradient by up to a quarter, or by 0.04 × 10²¹ V/m² where it is small."]}, "run_times": {"this_property": ["r²SCAN single point with electric field gradients (4 atoms, 16,848 k-points): 30 s on 16 vCPUs (Intel Xeon).", "r²SCAN single point with electric field gradients (4 atoms, 6,498 k-points): 46 s on 4 vCPUs (Intel Xeon).", "r²SCAN single point (4 atoms, 3,584 k-points): 31 s on 4 vCPUs (Intel Xeon).", "Together these used 13 vCPU-minutes."]}}